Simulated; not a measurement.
{"formula": "C8H7CoN3O2S2", "space_group": "P-1", "property": "effective masses", "method": {"name": "r²SCAN+rVV10 without spin–orbit coupling or phonons, as the bare bands' conductivity masses, averaged over each edge's carriers at 300 K", "program": "The DFT code and BoltzTraP2 26.3.1", "known_error": "We have no test on magnets or on bands as narrow as its electrons' and holes', whose masses depend strongly on the functional, and whose real carriers often hop as small polarons."}, "notes": ["A carrier's mass is the harmonic mean over directions.", "The distance to the next band is the least at one k-point, among the states within 0.1 eV of the edge.", "The moments are held in their order, which a real crystal may have lost at 300 K. Another order, even of nearly the same energy, can halve or double a heavy mass.", "Values are capped at 50 mₑ. A heavier mass is only rough, and the interpolation's noise can make it far too light.", "The remaining notes are on the crystal's structure and ground state.", "Without a U, the gap in r²SCAN+rVV10 of a compound with moments on an open d shell can be several times too narrow.", "r²SCAN+rVV10 can choose the wrong magnetic order, or give one to a crystal that really has none."], "caution": "Some of these results are doubtful; see the notes after them.", "structure": {"cell": {"a": 7.373, "b": 8.242, "c": 10.074, "alpha": 71.74, "beta": 68.83, "gamma": 79.08}, "sites": [["Co", "2i", 0.1284, 0.1559, -0.0073], ["C", "2i", 0.0498, 0.8188, 0.3508], ["C", "2i", 0.1137, 0.7024, 0.4588], ["C", "2i", 0.1697, 0.5455, 0.8504], ["C", "2i", 0.2402, 0.5597, 0.426], ["C", "2i", 0.2376, 0.6666, 0.1767], ["C", "2i", 0.3068, 0.5457, 0.281], ["C", "2i", 0.405, 0.2926, 0.5122], ["C", "2i", 0.4779, 0.0499, 0.1418], ["O", "2i", 0.0313, 0.9094, 0.1147], ["O", "2i", 0.2856, 0.4456, 0.5387], ["N", "2i", 0.1083, 0.7972, 0.2134], ["N", "2i", 0.1567, 0.3983, 0.8777], ["N", "2i", 0.3794, 1.0422, 0.8831], ["H", "2i", 0.0637, 0.7184, 0.5696], ["H", "2i", 0.0503, 0.0694, 0.6337], ["H", "2i", 0.2777, 0.6639, 0.0629], ["H", "2i", 0.3415, 0.2277, 0.462], ["H", "2i", 0.4082, 0.4412, 0.2479], ["H", "2i", 0.4486, 0.6765, 0.5611], ["H", "2i", 0.4082, 0.2129, 0.6203], ["S", "2i", 0.1907, 0.7494, 0.8167], ["S", "2i", 0.2792, 0.1793, 0.1731]], "relaxed_in": "r²SCAN+rVV10", "starting_structure": "a measured one from the Crystallography Open Database"}, "values": {"electron_mass_mₑ": "over 50", "electron_masses_by_direction_mₑ": {"along [1−10]": 29, "at 4° from the normal to the ab plane": "over 50", "at 8° from [110]": "over 50"}, "electron_mass_within_layers_mₑ": "over 50", "electron_density_of_states_mass_mₑ": 14, "effective_density_of_conduction_states_at_300_K_per_cm3": 1.3e+21, "distance_to_the_next_conduction_band_of_its_spin_eV": 0.07, "hole_mass_mₑ": 5.4, "hole_masses_by_direction_mₑ": {"along [1−10]": 1.8, "at 6° from [110]": "over 50", "normal to the ab plane": "over 50"}, "hole_mass_within_layers_mₑ": 3.6, "hole_density_of_states_mass_mₑ": 7.2, "effective_density_of_valence_states_at_300_K_per_cm3": 4.8e+20, "distance_to_the_next_valence_band_of_its_spin_eV": 0.14}, "ground_state": {"method": "r²SCAN+rVV10", "program": "dft", "energy_above_hull_meV_per_atom": 362, "magnetic_order": "antiferromagnetic"}, "notes_on_the_results": {"notes": ["Electrons: 28.8 mₑ along [1−10], 5900 at 4° from the normal to the ab plane and 11000 at 8° from [110], with a harmonic mean of 86. Within the layers the mass runs from 28.8 mₑ along [1−10] to 11000 at 7° from [110], with a harmonic mean of 58, or 36.6 with the heavier counted as 50. Their density-of-states mass, with all bands and valleys, is 13.5 mₑ. At the edge's own wavevector, the next band of its spin lies 0.07 eV higher. Among the states within 0.1 eV of the edge, that vertical distance is no smaller.", "Holes: 1.83 mₑ along [1−10], 250 at 6° from [110] and 2900 normal to the ab plane, with a harmonic mean of 5.43. Within the layers the mass runs from 1.83 mₑ along [1−10] to 250 at 6° from [110], with a harmonic mean of 3.62, or 3.52 with the heavier counted as 50. Their density-of-states mass, with all bands and valleys, is 7.17 mₑ. At the edge's own wavevector, the next band of its spin lies 0.29 eV lower. Among the states within 0.1 eV of the edge, that vertical distance falls to about 0.14 eV.", "HSE06 puts a band edge in another valley, so the masses may differ from these.", "The gap of these bands, 1.30 eV, is well under HSE06's, 3.56, but HSE06 can overstate the gaps of such compounds, so either may be the nearer.", "The magnetic cell is twice as large as the crystal's primitive cell. That folds the bands, so the next band can be the same one, brought from another wavevector.", "The remaining notes are on the crystal's structure and ground state.", "The crystal's relaxation moved far from the starting structure.", "Its volume ends 6% smaller and its cell's a ends 6% shorter than in the measured structure from which it began. The calculation leaves out thermal and zero-point expansion."]}, "run_times": {"this_property": ["r²SCAN+rVV10 single point with band energies, 5 runs (92 atoms, 48 k-points, spin-polarised): from 1.9 min (bands at 1 k-point) to 9.2 min (bands at 320 k-points) on 16 vCPUs (AMD EPYC), summing to 29 min.", "BoltzTraP2, band interpolation and Boltzmann transport (92 atoms, 14 bands, 244 irreducible k-points): 3 s on 4 vCPUs (Intel Xeon).", "Together these used 7.8 vCPU-hours."]}}